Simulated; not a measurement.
{"formula": "KHF2", "space_group": "I4/mcm", "property": "an error bar on a formation energy", "method": {"name": "BEEF-vdW's ensemble, starting from the crystal as relaxed in r²SCAN", "program": "VASP 6.6.1", "settings": {"compare": "elements"}, "run_in": "BEEF-vdW", "as_run": ["Energies in BEEF-vdW, by VASP. Each spread is one standard deviation over its ensemble of functionals, with the structures and densities held.", "The crystal was relaxed again in BEEF-vdW, and its volume grew by 12.3%."], "by_quantity": ["formation energy: BEEF-vdW, with its ensemble's spread"], "in_general": "The crystal, its elements and competing phases are relaxed in BEEF-vdW, a trained functional with an ensemble of variants (Wellendorff et al., 2012). Of our 124 nonmagnetic compounds, 65% had a measured enthalpy within one spread. BEEF-vdW's formation enthalpies were 0.18 eV per atom too shallow for insulators, 0.12 for carbides, nitrides and borides, and about right for intermetallics. The spread misses errors that all variants share, as in NiO. VASP gives the energies, their parts, forces and stresses, and ASE makes the ensemble's members from the parts. Our own scripts step the structures to their minima, take differences between phases, and work out the members' spread and shares."}, "notes": ["Energies in BEEF-vdW, by VASP. Each spread is one standard deviation over its ensemble of functionals, with the structures and densities held.", "It wasn't set against any competing phase."], "caution": "Some of these results are doubtful; see the notes after them.", "structure": {"cell": {"a": 5.613, "c": 6.732}, "sites": [["K", "4a", 0, 0, 0.25], ["H", "4d", 0, 0.5, 0], ["F", "8h", 0.1434, 0.6434, 0]], "relaxed_in": "r²SCAN", "starting_structure": "a measured one from the Crystallography Open Database"}, "values": {"formation_energy_in_BEEF-vdW_in_eV_per_atom": "-2.338 (relaxed again to a volume 12% larger than its ground state's)", "spread_of_the_formation_energy_over_BEEF-vdW's_ensemble_in_eV_per_atom": "0.153 (relaxed again to a volume 12% larger than its ground state's)"}, "notes_on_the_results": {"notes": ["The crystal was relaxed again in BEEF-vdW, and its volume grew by 12.3%.", "Formation energy: −2.338 eV per atom, with a spread of 0.153, from bcc K (space group Im-3m), H₂ molecules and F₂ molecules.", "In BEEF-vdW the crystal relaxed again to a volume 12% larger than its ground state's. So a difference from a value for the ground state's structure may be partly the structure's."], "on_the_method": {"uncertainty_of_the_calculation": {"formation energy": "0.15 eV per atom"}}}, "run_times": {"this_calculation": ["VASP, BEEF-vdW single point, 2 runs (8 atoms): 16 s (75 k-points, light settings) and 40 s (192 k-points) on 16 vCPUs.", "The learned potential PET-OMat, finite-difference Hessian to precondition DFT's relaxation (8 atoms): 18 s on 4 vCPUs (AMD EPYC).", "VASP, BEEF-vdW relaxation (8 atoms, 75 k-points, 5 steps): 94 s on 16 vCPUs (AMD EPYC).", "VASP, BEEF-vdW single point with its error ensemble, 4 runs: from 21 s (1 atom, 12×12×12 k-mesh) to 3.0 min (2 atoms, 1 k-point) on 16 vCPUs, summing to 6.3 min.", "Together these used 2.4 vCPU-hours."]}}